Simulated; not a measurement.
{"material": "amorphous Al₄₆Hf₃₂Si₂₂ oxide", "nominal_atomic_percent": {"Al": 16.61, "Hf": 11.55, "O": 63.9, "Si": 7.94}, "how_its_cells_were_made": "The learned potential PET-MAD-S 1.6 cooled 6 melts of about 99 atoms (starting temperature 4000 to 4400 K) at 88 to 97 K/ps, with its pressure corrected to DFT's, to 45% of their starting temperature, and then to 300 K in a few ps. VASP, in r²SCAN+rVV10 without spin, then relaxed each glass's atoms and volume at 0 K. Springs kept the hot anions from pairing. So fast a quench leaves more disorder than a real glass has, and the composition may really crystallise or unmix.", "cell": "Number 5 of 6. One cell's values scatter about the glass's.", "atoms_in_the_cell": {"Al": 16, "Hf": 11, "O": 62, "Si": 8}, "structure": {"method": "A learned potential's quench, last relaxed in r²SCAN+rVV10 by our DFT code.", "cubic_cell_side_angstrom": 10.758, "positions_angstrom": {"Al": [[5.23, 6.83, 4.24], [6.75, 10.25, 10.64], [6.62, 5.88, 7.34], [0.18, 7.83, 4.76], [0.6, 5.01, 2.92], [6.25, 4.27, 2.64], [2.92, 3.04, 9.33], [2.72, 1.0, 1.05], [4.9, 0.65, 6.04], [8.7, 5.75, 9.12], [3.69, 4.27, 4.15], [9.74, 1.48, 7.78], [5.58, 8.48, 7.1], [7.9, 7.76, 5.0], [0.39, 3.64, 8.4], [5.33, 1.85, 0.4]], "Hf": [[2.77, 9.46, 5.21], [2.65, 6.35, 6.62], [6.08, 4.71, 10.38], [8.11, 2.34, 10.19], [6.41, 7.49, 1.71], [0.81, 6.42, 10.13], [1.07, 10.01, 9.96], [2.53, 7.22, 2.55], [0.32, 3.09, 0.59], [9.89, 4.99, 6.1], [9.32, 2.74, 3.2]], "O": [[9.32, 1.0, 4.05], [2.37, 1.16, 2.76], [4.31, 2.11, 6.75], [4.61, 0.91, 1.8], [6.59, 0.87, 6.19], [4.29, 2.71, 3.81], [10.06, 2.52, 9.38], [0.64, 6.81, 3.41], [6.89, 6.22, 9.09], [9.46, 7.08, 10.19], [4.03, 8.53, 9.37], [0.91, 8.24, 9.25], [8.09, 1.1, 8.45], [1.53, 4.03, 9.85], [10.04, 4.48, 4.18], [9.09, 0.2, 6.51], [4.24, 0.2, 4.43], [2.0, 0.33, 6.14], [0.29, 5.2, 1.1], [4.45, 9.68, 6.51], [3.56, 2.17, 10.68], [10.37, 9.45, 0.46], [2.89, 10.03, 0.44], [4.61, 6.13, 10.44], [3.86, 7.35, 5.21], [7.08, 1.04, 0.61], [2.45, 5.14, 3.26], [5.56, 9.06, 0.63], [6.91, 9.47, 7.66], [8.03, 9.46, 4.79], [1.53, 7.93, 5.97], [6.86, 7.29, 3.67], [7.57, 3.49, 3.38], [10.42, 5.25, 8.71], [10.12, 3.05, 6.95], [8.07, 9.4, 9.99], [9.46, 7.0, 5.34], [4.56, 7.36, 2.64], [0.29, 0.35, 8.23], [2.34, 8.98, 3.4], [2.68, 0.02, 8.75], [8.21, 8.22, 1.5], [6.55, 7.27, 6.12], [2.15, 7.18, 0.67], [8.36, 5.52, 7.28], [5.99, 4.36, 6.82], [5.55, 3.46, 1.26], [8.14, 4.36, 10.13], [3.55, 4.54, 5.94], [2.53, 6.37, 8.69], [10.64, 9.54, 4.72], [4.08, 4.05, 8.52], [6.16, 2.78, 9.74], [9.21, 2.56, 1.16], [6.72, 5.59, 1.42], [1.82, 2.43, 7.99], [4.75, 6.91, 7.72], [5.21, 0.15, 9.92], [0.53, 3.18, 2.56], [1.02, 5.29, 6.44], [5.23, 5.11, 3.86], [1.13, 1.26, 0.29]], "Si": [[4.29, 9.68, 10.46], [3.98, 6.92, 9.22], [3.89, 1.27, 3.23], [1.81, 0.78, 7.66], [9.08, 8.54, 0.16], [4.56, 3.67, 7.01], [7.53, 0.12, 7.21], [9.31, 10.41, 4.91]]}}, "density": {"method": "The volume that VASP's r²SCAN+rVV10 gave after the learned potential's quench.", "known_error": "It was 4% from the measured density (root mean square) in 45 oxide glasses and dense films.", "g_per_cm3": 4.82}, "thermal_conductivity": {"method": "Calculated by the harmonic theory of Allen and Feldman, in r²SCAN+rVV10 without spin, by our plane-wave PAW DFT code. That relaxed the cell's atoms again at its volume, to 0.003 eV/Å, and found its force constants by perturbation theory, at 500 eV and Γ. They were interpolated to 4×4×4 wavevectors, with the long-ranged forces of the Born charges. A mode's diffusivity sums its couplings to the others by the heat flux, and we gave that sum's delta function a Gaussian's standard deviation of 1.5 meV, which is four spacings of the lower half of the modes. The modes have Bose–Einstein statistics, and the structure is frozen at every temperature. Anharmonicity, the long free paths of sound waves, any electrons' heat and a film's interfaces are left out.", "known_error": "It usually reads low, and it failed its check on films. For about 55 bulk oxide glasses at room temperature, it gave a median 0.8 of the measured value, and 0.65 to 1.1 for eight in ten. About a quarter of those were measured as diffusivities, which we multiplied by our own heat capacities. For 19 oxide and nitride films the median was 0.8 too, but that range was 0.5 to 1.6, and it predicted the changes between one laboratory's films no better than assuming none. In–Zn and In–Ga–Zn oxides read 0.45 to 0.75, and no oxide of Hf or Zr could be checked. Other temperatures are nearly unchecked, and the cold values can be much lower still, as Si₃N₄'s was at 100 K.", "at_300_k_w_per_m_k": 0.74, "along_x_y_and_z_at_300_k_w_per_m_k": [0.777, 0.774, 0.67], "by_temperature_w_per_m_k": {"100 K": 0.345, "150 K": 0.487, "200 K": 0.596, "250 K": 0.678, "300 K": 0.74, "400 K": 0.823, "500 K": 0.873, "600 K": 0.904}}, "dielectric_response": {"method": "Perturbation theory in r²SCAN+rVV10 by our DFT code, on a shifted 2×2×2 mesh, with the ions' part from the harmonic modes at Γ. One soft mode can dominate that part in a cell.", "known_error": "These weren't themselves checked against measurements. In 356 oxide cells both constants were a median 2% above those of a method in VASP, whose static constant erred by about 25% against measured oxides. That one was 1.6 to 1.8 times too high for five of nine films with much La or Zr, and only 0.4 to 0.6 of the four highest measured constants, those of Nb₂O₅, SrTa₂O₆, LaLuO₃ and a bismuth borate.", "electronic_dielectric_constant": 2.99, "static_dielectric_constant": 9.7, "mean_born_charges_e": {"Al": 2.79, "Hf": 4.52, "O": -1.95, "Si": 3.33}}, "run_times": ["r²SCAN+rVV10 relaxation, perturbation theory with a field and Allen–Feldman sums in our DFT code (97 atoms): 461 s on 16 vCPUs (AMD EPYC)."]}